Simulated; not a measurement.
{"formula": "CsGdCdTe3", "space_group": "Cmcm", "property": "Bader charges", "method": {"name": "r²SCAN+rVV10, with Bader's analysis of the density", "program": "our DFT code", "known_error": "In our tests on over 100 crystals, our DFT code's and VASP's mean charges of an element differed by 0.01 e in the median, and by about 0.3 e at most, in perchlorates, where our DFT code's match a calculation with all the electrons."}, "notes": ["Sites are numbered by element in the order of the structure's list, and are given only where an element's atoms differ by 0.05 e or more.", "A Bader charge is not an oxidation state: in a salt it's usually smaller, and in an alloy it also counts how the atoms share the space.", "Our own script averages the atoms' charges, and gives any maximum of the density on a bond between two like atoms of a non-metal or metalloid to those atoms.", "The values leave out spin–orbit coupling.", "The remaining notes are on the crystal's structure and ground state.", "The gap in r²SCAN+rVV10 is typically 20 to 30% too narrow, by our tests.", "With spin–orbit coupling a gap in r²SCAN+rVV10 is usually too narrow, so it needn't be nearer the real one than the gap without.", "r²SCAN+rVV10 can choose the wrong magnetic order, or give one to a crystal that really has none."], "caution": "The crystal's structure or ground state is in some doubt; see the notes after the results.", "values": {"mean_charges_e": {"Cs": 0.79, "Gd": 1.77, "Cd": 0.48, "Te": -1.01}, "charges_of_unlike_sites_e": {"Te1": -0.96, "Te2": -1.03}, "mean_basin_volumes_Å3": {"Cs": 39.4, "Gd": 18.9, "Cd": 22.3, "Te": 47.7}}, "structure": {"cell": {"a": 4.526, "b": 16.703, "c": 11.843}, "sites": [["Cs", "4c", 0, 0.2519, 0.25], ["Gd", "4a", 0, 0, 0], ["Cd", "4c", 0, 0.5407, 0.25], ["Te", "4c", 0, 0.9356, 0.25], ["Te", "8f", 0, 0.3743, 0.5471]], "relaxed_in": "r²SCAN+rVV10", "starting_structure": "a measured one from the Crystallography Open Database"}, "ground_state": {"method": "r²SCAN+rVV10", "program": "our DFT code", "energy_above_hull_meV_per_atom": 0, "magnetic_order": "antiferromagnetic"}, "notes_on_the_results": {"notes": ["The remaining notes are on the crystal's structure and ground state.", "The ground state's band edges weren't searched for again with spin–orbit coupling, so its gap with that may be too wide."]}, "run_times": {"this_property": ["Our DFT code, r²SCAN+rVV10 single point with Bader charges (24 atoms, 48 k-points, spin-polarised): 2.7 min on 16 vCPUs (AMD EPYC)."]}}